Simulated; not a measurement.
{"material": "ZrGe₂ on 6H-SiC(000-1)", "family": "contacts to silicon carbide", "design": {"semiconductor": "6H-SiC", "face": "(000-1)", "contact": "ZrGe2"}, "name": "ZrGe₂ on 6H-SiC(000-1)", "semiconductor": "6H-SiC", "semiconductor_face": "(000-1)", "contact": "ZrGe2", "contact_structure": "C49", "contact_space_group": "Cmcm", "spin": "none, so any magnetic order is left out", "terminating_element": null, "segregated_element": null, "method": "Periodic cells of alternating semiconductor and contact, each with two interfaces and its own orientation of the contact, which takes the strain. The learned potential PET-MAD chose each cell's endings and arrangement. Our DFT code then relaxed all but the semiconductor's middle in r²SCAN (PAW, 480 eV). A barrier joins r²SCAN's Fermi level to the bulk's HSE06 band edges through the electrostatic potential in that middle, with spin–orbit coupling in the valence edge. It is the named face's, and the interface energy is the mean of that face's and the opposite one's. The interface energy is against the bulk semiconductor and the strained contact, whose strain energy is the learned potential's, at the chemical potentials given, which are in the middle of any range that is left free, and against the pure element for any added atoms. That with no reservoir has each cell at the potentials that favour it least, of those that the two crystals allow. A relaxation has settled once its forces are under 0.12 eV/Å and the next step promises under 0.03 eV, or once they are under 0.35 eV/Å and two steps have gained under 0.03 eV.", "check_against_measurements": {"summary": "This method failed its comparison with measurements on such contacts. Against 8 published barriers of cleanly laid or reacted contacts on bare 6H-SiC, it was 0.39 eV off (root mean square), and 0.18 eV too high on average. Seven more, on oxygen-covered 3C-SiC, were 0.71 eV too low. Over all 15, the difference between two contacts was 0.51 eV off, which is worse than the 0.41 eV of predicting none, and had the right sign in only 12 of 23 pairs that differ by 0.2 eV or more. Most compounds, and interface energies, are unchecked. The calculated gaps are 0.11 to 0.14 eV under the measured ones in Hara's thesis (Kyoto University). So these values are this method's, and aren't known to be a real contact's.", "properties": {}}, "notes": ["on this polar face the barrier is rough, as the potential's slope in the semiconductor's middle is followed in a straight line to the face", "every interface is clean and at 0 K; the search lets the outer 3 to 4 Å of each crystal mix, which for a reactive metal can take up most or all of the contact, as that may be only 11 Å thick", "the search is short and can miss the lowest arrangement, and the barriers have no image lowering or band bending", "the k-mesh is shifted to leave out the zone's centre, so states at a band's very edge aren't sampled; a negative barrier means that the Fermi level lies in the band, and its size is rough", "VASP supplied the band edges' small steps from the k-mesh to the true extrema, and the spin–orbit shift", "the search could add or remove outer atoms, so the element that meets the contact needn't be the one that usually ends this face"], "electron_barrier_eV": 1.37, "hole_barrier_eV": 1.53, "hse06_band_gap_eV": 2.91, "interface_energy_J_per_m2": 1.53, "interface_energy_with_no_reservoir_J_per_m2": 2.35, "values_are": "means over the cells", "cells_without_a_result": 0, "barrier_standard_error_eV": 0.46, "barrier_standard_error_is": "from these cells' scatter", "chemical_potentials_against_the_elements_eV": {"Si": -0.36, "C": -0.36, "Zr": -0.94, "Ge": -0.47}, "cells": [{"contact_face": "(010)", "contact_strains_percent": [-0.5, -4.4], "area_angstrom2": 41.0, "formula": "C45Ge17Si45Zr12", "electron_barrier_eV": 1.83, "hole_barrier_eV": 1.08, "interface_energy_J_per_m2": 1.52, "rough_electron_barrier_at_the_opposite_face_eV": 0.73, "k_mesh": [6, 4, 1], "largest_force_eV_per_angstrom": 0.075, "relaxation_settled": true, "thickest_mixed_layer_angstrom": 0.0, "contact_atoms": 29, "contact_atoms_over_3.6_angstrom_from_the_semiconductors": 18, "structure_from_the_learned_potential": {"lattice_angstrom": [[4.615, 2.664, 0.0], [-6.153, 5.329, 0.0], [-0.268, -1.975, 35.82]], "species": ["Ge", "Ge", "Ge", "Ge", "Ge", "Zr", "Zr", "Zr", "Si", "Si", "Si", "Si", "Si", "C", "C", "C", "C", "C", "Si", "Si", "Si", "Si", "Si", "C", "C", "C", "C", "C", "Si", "Si", "Si", "Si", "Si", "C", "C", "C", "C", "C", "Si", "Si", "Si", "Si", "Si", "C", "C", "C", "C", "C", "Si", "Si", "Si", "Si", "Si", "C", "C", "C", "C", "C", "Si", "Si", "Si", "Si", "Si", "C", "C", "C", "C", "C", "Si", "Si", "Si", "Si", "Si", "C", "C", "C", "C", "C", "Si", "Si", "Si", "Si", "Si", "C", "C", "C", "C", "C", "Si", "Si", "Si", "Si", "Si", "C", "C", "C", "C", "C", "Zr", "Zr", "Zr", "Ge", "Ge", "Ge", "Ge", "Ge", "Ge", "Zr", "Zr", "Zr", "Ge", "Ge", "Ge", "Ge", "Ge", "Ge", "Zr", "Zr", "Zr"], "cartesian_positions_angstrom": [[-2.026, 4.498, -14.744], [-5.619, 5.308, -14.748], [1.579, 3.571, -14.71], [-0.13, 3.862, -12.824], [3.321, 3.35, -12.82], [-1.536, 6.23, -12.534], [1.384, 1.29, -12.52], [-2.893, 3.238, -12.513], [-4.586, 4.462, -10.455], [-1.515, 4.422, -10.365], [3.077, 1.814, -10.358], [-0.056, 1.812, -10.34], [1.538, 4.367, -10.334], [-1.521, 6.229, -9.839], [-3.074, 3.536, -9.811], [1.531, 0.903, -9.808], [-0.011, 3.56, -9.694], [3.08, 3.547, -9.691], [-1.529, 6.224, -7.902], [-3.076, 3.546, -7.889], [1.533, 0.897, -7.888], [-0.005, 3.554, -7.825], [3.075, 3.552, -7.824], [-3.071, 5.334, -7.293], [-0.001, 5.342, -7.258], [-6.143, 5.325, -7.259], [1.535, 2.657, -7.234], [-1.55, 2.669, -7.235], [-3.073, 5.331, -5.366], [-1.542, 2.667, -5.34], [0.0, 5.337, -5.35], [0.007, -0.003, -5.351], [1.538, 2.66, -5.339], [1.543, 0.883, -4.725], [-3.078, 3.558, -4.725], [-1.54, 6.217, -4.727], [3.08, 3.551, -4.723], [-0.0, 3.556, -4.723], [1.538, 0.888, -2.831], [-3.077, 3.553, -2.831], [-1.538, 6.217, -2.831], [3.077, 3.553, -2.831], [0.0, 3.553, -2.831], [0.0, 1.776, -2.204], [-4.615, 4.441, -2.204], [-3.077, 7.105, -2.204], [1.538, 4.441, -2.204], [-1.538, 4.441, -2.204], [0.0, 1.776, -0.317], [-4.615, 4.441, -0.317], [-3.077, 7.105, -0.317], [1.538, 4.441, -0.317], [-1.538, 4.441, -0.317], [-3.077, 5.329, 0.307], [-1.538, 2.664, 0.307], [0.0, 5.329, 0.307], [0.0, 0.0, 0.307], [1.538, 2.664, 0.307], [-3.077, 5.329, 2.2], [-1.538, 2.664, 2.2], [0.0, 5.329, 2.2], [0.0, 0.0, 2.2], [1.538, 2.664, 2.2], [0.0, 1.776, 2.831], [-4.615, 4.441, 2.831], [-3.077, 7.105, 2.831], [1.538, 4.441, 2.831], [-1.538, 4.441, 2.831], [-0.0, 1.771, 4.721], [-4.615, 4.441, 4.724], [-3.079, 7.104, 4.721], [1.541, 4.438, 4.723], [-1.538, 4.439, 4.721], [1.538, 0.889, 5.353], [-3.076, 3.551, 5.348], [-1.542, 6.218, 5.342], [3.079, 3.548, 5.354], [0.001, 3.546, 5.341], [0.003, 3.535, 7.229], [-1.549, 6.223, 7.23], [-3.08, 3.546, 7.239], [3.086, 3.544, 7.253], [1.539, 0.895, 7.252], [-0.022, 5.312, 7.812], [-1.537, 2.657, 7.857], [-3.079, 5.327, 7.856], [1.545, 2.675, 7.879], [-6.137, 5.323, 7.879], [-0.069, 5.286, 9.681], [-1.591, 2.669, 9.764], [-3.1, 5.278, 9.762], [1.567, 2.71, 9.805], [-6.1, 5.323, 9.805], [-3.164, 3.499, 10.32], [-0.023, 3.556, 10.43], [1.57, 0.948, 10.43], [-1.547, 6.188, 10.427], [3.148, 3.548, 10.428], [-0.383, 2.036, 12.258], [-3.045, 6.598, 12.274], [0.45, 5.59, 12.336], [-1.843, 4.245, 13.116], [1.863, 3.459, 13.172], [-5.316, 5.186, 13.209], [-0.004, 3.81, 14.847], [-3.55, 4.711, 14.922], [3.597, 2.913, 14.917], [1.282, 1.6, 15.739], [-1.254, 6.033, 15.741], [-2.296, 2.478, 15.736], [1.806, 3.371, 17.956], [-5.361, 5.153, 17.958], [-1.778, 4.259, 17.952], [-3.054, 6.489, 17.951], [0.528, 5.593, 17.959], [-0.501, 2.035, 17.95], [3.604, 2.933, 20.156], [-3.57, 4.726, 20.146], [0.006, 3.79, 20.146]]}, "structure_relaxed_in_r2scan": {"lattice_angstrom": [[4.615, 2.664, 0.0], [-6.153, 5.329, 0.0], [-0.346, -1.907, 35.802]], "species": ["Ge", "Ge", "Ge", "Ge", "Ge", "Zr", "Zr", "Zr", "Si", "Si", "Si", "Si", "Si", "C", "C", "C", "C", "C", "Si", "Si", "Si", "Si", "Si", "C", "C", "C", "C", "C", "Si", "Si", "Si", "Si", "Si", "C", "C", "C", "C", "C", "Si", "Si", "Si", "Si", "Si", "C", "C", "C", "C", "C", "Si", "Si", "Si", "Si", "Si", "C", "C", "C", "C", "C", "Si", "Si", "Si", "Si", "Si", "C", "C", "C", "C", "C", "Si", "Si", "Si", "Si", "Si", "C", "C", "C", "C", "C", "Si", "Si", "Si", "Si", "Si", "C", "C", "C", "C", "C", "Si", "Si", "Si", "Si", "Si", "C", "C", "C", "C", "C", "Zr", "Zr", "Zr", "Ge", "Ge", "Ge", "Ge", "Ge", "Ge", "Zr", "Zr", "Zr", "Ge", "Ge", "Ge", "Ge", "Ge", "Ge", "Zr", "Zr", "Zr"], "cartesian_positions_angstrom": [[-1.996, 4.424, -14.779], [-5.477, 5.216, -14.703], [1.612, 3.496, -14.805], [-0.161, 3.824, -12.989], [3.384, 3.291, -13.048], [-1.53, 6.178, -12.498], [1.384, 1.355, -12.545], [-2.977, 3.227, -12.538], [-4.556, 4.482, -10.473], [-1.524, 4.414, -10.367], [3.069, 1.808, -10.363], [-0.059, 1.819, -10.372], [1.541, 4.365, -10.373], [-1.512, 6.235, -9.841], [-3.074, 3.534, -9.78], [1.526, 0.908, -9.783], [-0.014, 3.56, -9.696], [3.08, 3.546, -9.698], [-1.527, 6.227, -7.903], [-3.081, 3.546, -7.882], [1.53, 0.898, -7.882], [-0.009, 3.556, -7.838], [3.075, 3.552, -7.839], [-3.072, 5.336, -7.285], [-0.005, 5.34, -7.249], [-6.148, 5.326, -7.251], [1.533, 2.662, -7.234], [-1.549, 2.667, -7.233], [-3.075, 5.333, -5.365], [-1.544, 2.667, -5.344], [-0.003, 5.337, -5.351], [0.004, -0.002, -5.352], [1.536, 2.663, -5.344], [1.54, 0.887, -4.725], [-3.08, 3.559, -4.725], [-1.542, 6.218, -4.724], [3.078, 3.552, -4.723], [-0.002, 3.557, -4.722], [1.538, 0.888, -2.831], [-3.077, 3.553, -2.831], [-1.538, 6.217, -2.831], [3.077, 3.553, -2.831], [0.0, 3.553, -2.831], [0.0, 1.776, -2.204], [-4.615, 4.441, -2.204], [-3.077, 7.105, -2.204], [1.538, 4.441, -2.204], [-1.538, 4.441, -2.204], [0.0, 1.776, -0.317], [-4.615, 4.441, -0.317], [-3.077, 7.105, -0.317], [1.538, 4.441, -0.317], [-1.538, 4.441, -0.317], [-3.077, 5.329, 0.307], [-1.538, 2.664, 0.307], [0.0, 5.329, 0.307], [0.0, 0.0, 0.307], [1.538, 2.664, 0.307], [-3.077, 5.329, 2.2], [-1.538, 2.664, 2.2], [0.0, 5.329, 2.2], [0.0, 0.0, 2.2], [1.538, 2.664, 2.2], [0.0, 1.776, 2.831], [-4.615, 4.441, 2.831], [-3.077, 7.105, 2.831], [1.538, 4.441, 2.831], [-1.538, 4.441, 2.831], [0.002, 1.775, 4.724], [-4.614, 4.445, 4.726], [-3.078, 7.108, 4.724], [1.542, 4.439, 4.726], [-1.536, 4.442, 4.724], [1.54, 0.893, 5.351], [-3.075, 3.553, 5.345], [-1.54, 6.222, 5.339], [3.082, 3.552, 5.353], [0.003, 3.549, 5.34], [0.005, 3.543, 7.231], [-1.545, 6.227, 7.229], [-3.078, 3.552, 7.238], [3.087, 3.55, 7.256], [1.539, 0.9, 7.253], [-0.02, 5.318, 7.815], [-1.533, 2.665, 7.857], [-3.077, 5.334, 7.85], [1.546, 2.681, 7.879], [-6.135, 5.328, 7.878], [-0.056, 5.3, 9.683], [-1.581, 2.684, 9.764], [-3.09, 5.288, 9.751], [1.567, 2.704, 9.806], [-6.107, 5.328, 9.804], [-3.154, 3.516, 10.316], [-0.013, 3.565, 10.438], [1.572, 0.941, 10.425], [-1.542, 6.194, 10.426], [3.14, 3.56, 10.421], [-0.395, 2.009, 12.255], [-3.048, 6.543, 12.281], [0.438, 5.556, 12.326], [-1.851, 4.203, 13.144], [1.855, 3.422, 13.181], [-5.328, 5.157, 13.218], [-0.009, 3.796, 14.85], [-3.572, 4.695, 14.931], [3.586, 2.907, 14.905], [1.28, 1.585, 15.722], [-1.272, 6.024, 15.701], [-2.313, 2.467, 15.717], [1.799, 3.356, 17.931], [-5.384, 5.13, 17.951], [-1.793, 4.252, 17.928], [-3.076, 6.471, 17.927], [0.522, 5.582, 17.917], [-0.511, 2.02, 17.915], [3.583, 2.915, 20.149], [-3.563, 4.71, 20.128], [-0.032, 3.782, 20.086]]}}, {"contact_face": "(010)", "contact_strains_percent": [6.8, -6.6], "area_angstrom2": 57.4, "formula": "C63Ge31Si63Zr23", "electron_barrier_eV": 0.92, "hole_barrier_eV": 1.99, "interface_energy_J_per_m2": 1.55, "rough_electron_barrier_at_the_opposite_face_eV": 0.89, "k_mesh": [4, 4, 1], "largest_force_eV_per_angstrom": 0.119, "relaxation_settled": true, "thickest_mixed_layer_angstrom": 0.0, "contact_atoms": 54, "contact_atoms_over_3.6_angstrom_from_the_semiconductors": 40, "structure_from_the_learned_potential": {"lattice_angstrom": [[6.153, 5.329, 0.0], [-7.692, 2.664, 0.0], [-4.598, 0.256, 40.088]], "species": ["Zr", "Zr", "Zr", "Zr", "Ge", "Ge", "Ge", "Ge", "Ge", "Zr", "Ge", "Zr", "Ge", "Zr", "Zr", "Zr", "Si", "Si", "Si", "Si", "Si", "Si", "Si", "C", "C", "C", "C", "C", "C", "C", "Si", "Si", "Si", "Si", "Si", "Si", "Si", "C", "C", "C", "C", "C", "C", "C", "Si", "Si", "Si", "Si", "Si", "Si", "Si", "C", "C", "C", "C", "C", "C", "C", "Si", "Si", "Si", "Si", "Si", "Si", "Si", "C", "C", "C", "C", "C", "C", "C", "Si", "Si", "Si", "Si", "Si", "Si", "Si", "C", "C", "C", "C", "C", "C", "C", "Si", "Si", "Si", "Si", "Si", "Si", "Si", "C", "C", "C", "C", "C", "C", "C", "Si", "Si", "Si", "Si", "Si", "Si", "Si", "C", "C", "C", "C", "C", "C", "C", "Si", "Si", "Si", "Si", "Si", "Si", "Si", "C", "C", "C", "C", "C", "C", "C", "Si", "Si", "Si", "Si", "Si", "Si", "Si", "C", "C", "C", "C", "C", "C", "C", "Zr", "Zr", "Zr", "Zr", "Zr", "Zr", "Ge", "Ge", "Ge", "Ge", "Ge", "Ge", "Ge", "Ge", "Zr", "Zr", "Zr", "Zr", "Ge", "Ge", "Ge", "Ge", "Ge", "Ge", "Ge", "Ge", "Zr", "Zr", "Zr", "Zr", "Ge", "Ge", "Ge", "Ge", "Ge", "Ge", "Ge", "Ge"], "cartesian_positions_angstrom": [[-1.445, 3.906, -15.883], [2.419, 2.543, -15.872], [3.559, 5.88, -15.814], [-0.313, 7.229, -15.77], [-0.024, 1.734, -15.079], [-2.849, 6.068, -15.047], [-3.966, 2.831, -14.856], [1.085, 4.915, -14.857], [5.354, 5.294, -13.604], [-1.724, 2.305, -12.86], [-3.61, 4.119, -12.687], [3.182, 3.954, -12.706], [0.532, 3.752, -12.668], [-6.267, 3.731, -12.607], [-1.374, 5.751, -12.58], [1.62, 6.484, -12.546], [-0.022, 7.118, -10.438], [4.627, 4.436, -10.414], [-0.076, 1.808, -10.388], [-3.006, 1.803, -10.378], [1.526, 4.459, -10.364], [-4.602, 4.438, -10.336], [-1.541, 4.313, -10.329], [-6.188, 3.571, -9.843], [-1.529, 6.167, -9.845], [1.542, 6.259, -9.843], [3.075, 3.562, -9.795], [-1.53, 0.856, -9.715], [0.019, 3.543, -9.688], [-3.096, 3.546, -9.668], [1.537, 6.235, -7.904], [-1.533, 6.201, -7.905], [-6.164, 3.561, -7.896], [3.079, 3.564, -7.872], [-1.537, 0.884, -7.847], [0.011, 3.55, -7.827], [-3.084, 3.556, -7.815], [-1.531, 7.981, -7.275], [3.063, 5.337, -7.261], [0.007, 5.34, -7.266], [-4.635, 2.667, -7.258], [-3.073, 5.346, -7.253], [1.553, 2.658, -7.25], [-1.536, 2.662, -7.228], [-4.623, 2.663, -5.351], [-3.073, 5.337, -5.348], [-1.536, 2.663, -5.338], [0.003, 5.336, -5.355], [0.005, -0.005, -5.359], [1.545, 2.661, -5.347], [3.072, 5.332, -5.352], [-6.156, 3.551, -4.723], [3.078, 3.555, -4.724], [-3.08, 3.554, -4.726], [-1.535, 6.218, -4.724], [-1.536, 0.882, -4.726], [0.004, 3.556, -4.725], [1.538, 6.219, -4.723], [-6.153, 3.553, -2.831], [3.077, 3.553, -2.831], [-3.077, 3.553, -2.831], [-1.538, 6.217, -2.831], [-1.538, 0.888, -2.831], [0.0, 3.553, -2.831], [1.538, 6.217, -2.831], [0.0, 1.776, -2.204], [1.538, 4.441, -2.204], [-4.615, 4.441, -2.204], [4.615, 4.441, -2.204], [-3.077, 1.776, -2.204], [-1.538, 4.441, -2.204], [0.0, 7.105, -2.204], [0.0, 1.776, -0.317], [1.538, 4.441, -0.317], [-4.615, 4.441, -0.317], [4.615, 4.441, -0.317], [-3.077, 1.776, -0.317], [-1.538, 4.441, -0.317], [0.0, 7.105, -0.317], [-4.615, 2.664, 0.307], [-3.077, 5.329, 0.307], [-1.538, 2.664, 0.307], [0.0, 5.329, 0.307], [0.0, 0.0, 0.307], [1.538, 2.664, 0.307], [3.077, 5.329, 0.307], [-4.615, 2.664, 2.2], [-3.077, 5.329, 2.2], [-1.538, 2.664, 2.2], [0.0, 5.329, 2.2], [0.0, 0.0, 2.2], [1.538, 2.664, 2.2], [3.077, 5.329, 2.2], [0.0, 1.776, 2.831], [1.538, 4.441, 2.831], [-4.615, 4.441, 2.831], [4.615, 4.441, 2.831], [-3.077, 1.776, 2.831], [-1.538, 4.441, 2.831], [0.0, 7.105, 2.831], [-0.002, 1.775, 4.717], [1.538, 4.439, 4.718], [-4.617, 4.441, 4.715], [4.616, 4.437, 4.717], [-3.078, 1.771, 4.714], [-1.536, 4.439, 4.714], [0.001, 7.104, 4.717], [-6.155, 3.553, 5.349], [3.076, 3.551, 5.352], [-3.077, 3.549, 5.336], [-1.535, 6.215, 5.347], [-1.54, 0.883, 5.348], [-0.0, 3.551, 5.354], [1.538, 6.215, 5.353], [-3.076, 3.547, 7.206], [-1.526, 6.212, 7.225], [-1.546, 0.877, 7.227], [-6.158, 3.559, 7.228], [3.076, 3.55, 7.233], [1.538, 6.213, 7.235], [-0.002, 3.553, 7.236], [-3.064, 5.318, 7.833], [-4.617, 2.673, 7.842], [-1.548, 2.652, 7.843], [6.151, 5.324, 7.855], [1.537, 2.668, 7.868], [3.072, 5.324, 7.873], [0.005, 5.328, 7.878], [-3.042, 5.32, 9.704], [-4.608, 2.676, 9.718], [-1.554, 2.647, 9.722], [6.147, 5.324, 9.738], [1.527, 2.718, 9.761], [3.045, 5.3, 9.773], [0.043, 5.305, 9.784], [3.122, 3.528, 10.385], [-6.176, 3.57, 10.385], [-1.517, 6.212, 10.404], [-0.041, 3.538, 10.4], [-1.538, 0.86, 10.407], [-3.073, 3.542, 10.41], [1.547, 6.255, 10.417], [-4.643, 4.516, 12.04], [0.072, 7.15, 12.109], [0.019, 1.885, 12.145], [4.628, 4.368, 12.175], [-1.534, 4.437, 12.174], [-3.037, 1.627, 12.178], [2.7, 4.817, 14.214], [0.304, 3.852, 14.242], [-3.506, 5.169, 14.398], [-6.03, 4.062, 14.398], [-1.073, 6.167, 14.411], [-0.97, 0.574, 14.407], [-4.623, 1.851, 14.43], [-2.19, 2.901, 14.483], [0.926, 5.423, 16.554], [4.731, 4.153, 16.572], [-4.134, 3.5, 16.644], [-0.25, 2.134, 16.586], [-6.605, 2.448, 17.34], [-2.77, 1.146, 17.343], [2.24, 3.146, 17.361], [-1.592, 4.476, 17.346], [-1.041, 6.139, 19.157], [2.798, 4.818, 19.163], [1.646, 1.471, 19.146], [-2.197, 2.816, 19.146], [-0.859, 0.475, 19.868], [-4.699, 1.812, 19.883], [0.303, 3.81, 19.875], [-3.549, 5.153, 19.874], [-6.629, 2.473, 22.028], [-2.769, 1.126, 22.037], [2.241, 3.164, 22.035], [-1.622, 4.486, 22.027], [4.73, 4.146, 22.145], [0.88, 5.478, 22.137], [-0.27, 2.141, 22.094], [-4.113, 3.48, 22.098]]}, "structure_relaxed_in_r2scan": {"lattice_angstrom": [[6.153, 5.329, 0.0], [-7.692, 2.664, 0.0], [-4.6, 0.174, 40.072]], "species": ["Zr", "Zr", "Zr", "Zr", "Ge", "Ge", "Ge", "Ge", "Ge", "Zr", "Ge", "Zr", "Ge", "Zr", "Zr", "Zr", "Si", "Si", "Si", "Si", "Si", "Si", "Si", "C", "C", "C", "C", "C", "C", "C", "Si", "Si", "Si", "Si", "Si", "Si", "Si", "C", "C", "C", "C", "C", "C", "C", "Si", "Si", "Si", "Si", "Si", "Si", "Si", "C", "C", "C", "C", "C", "C", "C", "Si", "Si", "Si", "Si", "Si", "Si", "Si", "C", "C", "C", "C", "C", "C", "C", "Si", "Si", "Si", "Si", "Si", "Si", "Si", "C", "C", "C", "C", "C", "C", "C", "Si", "Si", "Si", "Si", "Si", "Si", "Si", "C", "C", "C", "C", "C", "C", "C", "Si", "Si", "Si", "Si", "Si", "Si", "Si", "C", "C", "C", "C", "C", "C", "C", "Si", "Si", "Si", "Si", "Si", "Si", "Si", "C", "C", "C", "C", "C", "C", "C", "Si", "Si", "Si", "Si", "Si", "Si", "Si", "C", "C", "C", "C", "C", "C", "C", "Zr", "Zr", "Zr", "Zr", "Zr", "Zr", "Ge", "Ge", "Ge", "Ge", "Ge", "Ge", "Ge", "Ge", "Zr", "Zr", "Zr", "Zr", "Ge", "Ge", "Ge", "Ge", "Ge", "Ge", "Ge", "Ge", "Zr", "Zr", "Zr", "Zr", "Ge", "Ge", "Ge", "Ge", "Ge", "Ge", "Ge", "Ge"], "cartesian_positions_angstrom": [[-1.383, 3.994, -15.889], [2.519, 2.587, -15.866], [3.673, 5.962, -15.879], [-0.237, 7.303, -15.81], [0.039, 1.799, -15.121], [-2.742, 6.204, -15.126], [-3.866, 2.864, -14.994], [1.21, 4.994, -14.951], [5.395, 5.402, -13.638], [-1.636, 2.47, -12.854], [-3.632, 4.244, -12.9], [3.223, 4.066, -12.87], [0.599, 3.851, -12.799], [-6.251, 3.812, -12.601], [-1.382, 5.794, -12.634], [1.649, 6.579, -12.644], [-0.005, 7.112, -10.46], [4.578, 4.428, -10.442], [-0.116, 1.824, -10.402], [-2.986, 1.796, -10.404], [1.544, 4.438, -10.393], [-4.593, 4.442, -10.372], [-1.534, 4.308, -10.37], [-6.196, 3.573, -9.846], [-1.538, 6.178, -9.854], [1.555, 6.245, -9.833], [3.065, 3.54, -9.721], [-1.538, 0.841, -9.689], [0.027, 3.557, -9.68], [-3.098, 3.541, -9.683], [1.544, 6.234, -7.904], [-1.537, 6.2, -7.916], [-6.17, 3.564, -7.904], [3.074, 3.55, -7.848], [-1.543, 0.871, -7.844], [0.014, 3.555, -7.834], [-3.081, 3.553, -7.834], [-1.531, 7.975, -7.267], [3.059, 5.328, -7.238], [0.008, 5.344, -7.26], [-4.636, 2.671, -7.258], [-3.071, 5.335, -7.237], [1.543, 2.654, -7.226], [-1.534, 2.658, -7.229], [-4.624, 2.667, -5.357], [-3.072, 5.333, -5.346], [-1.535, 2.662, -5.347], [0.002, 5.335, -5.359], [0.002, -0.008, -5.361], [1.543, 2.654, -5.342], [3.066, 5.334, -5.35], [-6.16, 3.545, -4.715], [3.077, 3.556, -4.717], [-3.078, 3.549, -4.722], [-1.535, 6.216, -4.717], [-1.538, 0.883, -4.721], [0.005, 3.554, -4.72], [1.533, 6.223, -4.717], [-6.153, 3.553, -2.831], [3.077, 3.553, -2.831], [-3.077, 3.553, -2.831], [-1.538, 6.217, -2.831], [-1.538, 0.888, -2.831], [0.0, 3.553, -2.831], [1.538, 6.217, -2.831], [0.0, 1.776, -2.204], [1.538, 4.441, -2.204], [-4.615, 4.441, -2.204], [4.615, 4.441, -2.204], [-3.077, 1.776, -2.204], [-1.538, 4.441, -2.204], [0.0, 7.105, -2.204], [0.0, 1.776, -0.317], [1.538, 4.441, -0.317], [-4.615, 4.441, -0.317], [4.615, 4.441, -0.317], [-3.077, 1.776, -0.317], [-1.538, 4.441, -0.317], [0.0, 7.105, -0.317], [-4.615, 2.664, 0.307], [-3.077, 5.329, 0.307], [-1.538, 2.664, 0.307], [0.0, 5.329, 0.307], [0.0, 0.0, 0.307], [1.538, 2.664, 0.307], [3.077, 5.329, 0.307], [-4.615, 2.664, 2.2], [-3.077, 5.329, 2.2], [-1.538, 2.664, 2.2], [0.0, 5.329, 2.2], [0.0, 0.0, 2.2], [1.538, 2.664, 2.2], [3.077, 5.329, 2.2], [0.0, 1.776, 2.831], [1.538, 4.441, 2.831], [-4.615, 4.441, 2.831], [4.615, 4.441, 2.831], [-3.077, 1.776, 2.831], [-1.538, 4.441, 2.831], [0.0, 7.105, 2.831], [-0.004, 1.778, 4.72], [1.538, 4.441, 4.721], [-4.618, 4.441, 4.719], [4.614, 4.438, 4.72], [-3.077, 1.774, 4.718], [-1.535, 4.442, 4.718], [0.002, 7.107, 4.72], [-6.158, 3.556, 5.347], [3.075, 3.552, 5.351], [-3.076, 3.553, 5.334], [-1.535, 6.219, 5.344], [-1.54, 0.883, 5.347], [0.001, 3.553, 5.35], [1.539, 6.217, 5.35], [-3.076, 3.551, 7.217], [-1.527, 6.217, 7.232], [-1.546, 0.879, 7.236], [-6.158, 3.562, 7.238], [3.076, 3.554, 7.242], [1.536, 6.219, 7.243], [-0.003, 3.555, 7.242], [-3.063, 5.324, 7.835], [-4.617, 2.678, 7.842], [-1.548, 2.654, 7.841], [6.151, 5.328, 7.861], [1.536, 2.671, 7.868], [3.071, 5.328, 7.873], [0.002, 5.33, 7.871], [-3.052, 5.323, 9.715], [-4.617, 2.675, 9.727], [-1.546, 2.656, 9.727], [6.148, 5.327, 9.755], [1.53, 2.711, 9.772], [3.046, 5.305, 9.779], [0.029, 5.308, 9.78], [3.114, 3.534, 10.384], [-6.166, 3.572, 10.386], [-1.524, 6.213, 10.406], [-0.034, 3.541, 10.391], [-1.54, 0.875, 10.408], [-3.07, 3.55, 10.382], [1.529, 6.251, 10.396], [-4.612, 4.486, 12.066], [0.035, 7.182, 12.116], [-0.018, 1.847, 12.138], [4.611, 4.355, 12.148], [-1.532, 4.422, 12.174], [-3.103, 1.665, 12.129], [2.742, 4.864, 14.197], [0.398, 3.8, 14.244], [-3.418, 5.165, 14.41], [-5.998, 4.09, 14.422], [-0.972, 6.097, 14.441], [-0.817, 0.491, 14.402], [-4.605, 1.846, 14.435], [-2.134, 2.862, 14.438], [1.01, 5.411, 16.565], [4.822, 4.144, 16.578], [-4.039, 3.478, 16.653], [-0.16, 2.115, 16.574], [-6.52, 2.431, 17.332], [-2.677, 1.138, 17.303], [2.327, 3.136, 17.3], [-1.506, 4.463, 17.321], [-0.956, 6.123, 19.153], [2.888, 4.804, 19.12], [1.739, 1.468, 19.108], [-2.109, 2.804, 19.121], [-0.761, 0.467, 19.816], [-4.608, 1.804, 19.825], [0.404, 3.799, 19.82], [-3.455, 5.132, 19.829], [-6.547, 2.48, 21.983], [-2.692, 1.119, 22.009], [2.326, 3.141, 21.997], [-1.563, 4.475, 22.0], [4.816, 4.14, 22.063], [0.968, 5.466, 22.058], [-0.198, 2.131, 22.033], [-4.017, 3.464, 22.051]]}}], "notes_on_the_results": {"notes": ["the search could add or remove atoms at the chemical potentials given, as if from a reservoir, and the interface energy includes what that gained; had the two crystals been their only source, with pure elements left over, the same cells would give 2.35 J/m², or less if those elements reacted in turn"]}, "run_times": ["structure search with the learned potential PET-MAD, 2 runs (119 to 180 atoms): 571 to 769 s each on 16 vCPUs (AMD EPYC).", "r²SCAN relaxation in our DFT code, 2 runs (119 to 180 atoms): 153 to 291 s each on 16 vCPUs (AMD EPYC, Intel Xeon).", "r²SCAN single point in our DFT code (119 atoms): 301 s on 16 vCPUs (AMD EPYC).", "r²SCAN single point in our DFT code (180 atoms): 162 s on 16 vCPUs (AMD EPYC)."]}